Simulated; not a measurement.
{"formula": "Ca3Si2As4", "space_group": "P2_1/c", "property": "electric field gradients and quadrupole couplings", "method": {"name": "r²SCAN", "program": "dft", "known_error": "In our tests on 74 crystals, 83 quadrupole couplings of various elements lay typically 10% from the measured ones, and within 25% four times in five, though small ones can be far off."}, "notes": ["The gradients are for atoms at rest. Vzz is the tensor's principal value of largest size. A coupling is the size of eQVzz/h, for the isotope's tabulated quadrupole moment Q (Stone, IAEA, INDC(NDS)-0833, 2021). A site's number counts its element's sites in the structure's order.", "The remaining notes are on the crystal's structure and ground state.", "The gap in r²SCAN is typically 20 to 30% too narrow, by our tests."], "caution": "Some of these results are doubtful; see the notes after them.", "structure": {"cell": {"a": 7.284, "b": 17.683, "c": 7.15, "beta": 111.64}, "sites": [["Ca", "4e", 0.2192, 0.1838, 0.0129], ["Ca", "4e", 0.2548, 0.0602, 0.5114], ["Ca", "4e", 0.2612, 0.5594, 0.5027], ["Si", "4e", 0.2121, 0.6295, 0.0297], ["Si", "4e", 0.3153, 0.7402, 0.9202], ["As", "4e", 0.0081, 0.5616, 0.7521], ["As", "4e", 0.0385, 0.687, 0.2228], ["As", "4e", 0.4966, 0.1972, 0.7716], ["As", "4e", 0.4977, 0.5678, 0.2417]], "relaxed_in": "r²SCAN", "starting_structure": "a measured one from the Crystallography Open Database"}, "values": {"sites": {"Ca1": {"Vzz_1e21_V_per_m2": 2.74, "asymmetry": 0.15, "isotope": "43Ca", "quadrupole_coupling_size_MHz": 2.7, "highest_NQR_line_MHz": 0.577}, "Ca2": {"Vzz_1e21_V_per_m2": -1.91, "asymmetry": 0.18, "isotope": "43Ca", "quadrupole_coupling_size_MHz": 1.88, "highest_NQR_line_MHz": 0.402}, "Ca3": {"Vzz_1e21_V_per_m2": -1.89, "asymmetry": 0.26, "isotope": "43Ca", "quadrupole_coupling_size_MHz": 1.87, "highest_NQR_line_MHz": 0.397}, "Si1": {"Vzz_1e21_V_per_m2": 2.37, "asymmetry": 0.92}, "Si2": {"Vzz_1e21_V_per_m2": -3.08, "asymmetry": 0.14}, "As1": {"Vzz_1e21_V_per_m2": 17.7, "asymmetry": 0.03, "Vzz_axis": "towards a neighbouring Si", "isotope": "75As", "quadrupole_coupling_size_MHz": 133, "highest_NQR_line_MHz": 66.4}, "As2": {"Vzz_1e21_V_per_m2": -17.3, "asymmetry": 0.48, "Vzz_axis": "at 88° to its shortest bond (to Si)", "isotope": "75As", "quadrupole_coupling_size_MHz": 130, "highest_NQR_line_MHz": 67.6}, "As3": {"Vzz_1e21_V_per_m2": -18.7, "asymmetry": 0.59, "Vzz_axis": "at 85° to its shortest bond (to Si)", "isotope": "75As", "quadrupole_coupling_size_MHz": 141, "highest_NQR_line_MHz": 74.5}, "As4": {"Vzz_1e21_V_per_m2": 16.8, "asymmetry": 0.19, "Vzz_axis": "towards a neighbouring Si", "isotope": "75As", "quadrupole_coupling_size_MHz": 126, "highest_NQR_line_MHz": 63.6}}}, "ground_state": {"method": "r²SCAN", "program": "dft", "energy_above_hull_meV_per_atom": 0, "magnetic_order": "none"}, "notes_on_the_results": {"notes": ["By Löwdin's projections, As1's p orbital along the axis of Vzz holds 1.14 electrons, and the two across it 1.51 each on average; As2's p orbital along the axis of Vzz holds 1.56 electrons, and the two across it 1.20 each on average; As3's p orbital along the axis of Vzz holds 1.56 electrons, and the two across it 1.19 each on average. These counts move charge from anions to cations, so they compare only between sites with like neighbours, and to about 0.03 electron. In our tests such counts followed large changes of a gradient, but not always those of about 10%.", "Where the asymmetry is near 1, Vzz's sign and axis say little.", "The remaining notes are on the crystal's structure and ground state.", "Learned potentials relaxed some other structures of this formula and put them higher, and DFT didn't calculate them, so one may still be lower."]}, "run_times": {"this_property": ["r²SCAN single point with electric field gradients (36 atoms, 60 k-points): 30 s on 16 vCPUs (AMD EPYC).", "r²SCAN single point (36 atoms, 60 k-points): 60 s on 16 vCPUs (AMD EPYC).", "Together these used 24 vCPU-minutes."]}}